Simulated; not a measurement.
{"material": "amorphous Ti₆₃Hf₃₇ oxide", "nominal_atomic_percent": {"Hf": 12.33, "O": 66.67, "Ti": 21.0}, "how_its_cells_were_made": "The learned potential PET-MAD-S 1.6 cooled 6 melts of about 100 atoms (starting temperature 3300 to 4300 K) at 73 to 94 K/ps, with its pressure corrected to DFT's, to 45% of their starting temperature, and then to 300 K in a few ps. VASP, in r²SCAN+rVV10 without spin, then relaxed each glass's atoms and volume at 0 K. Springs kept the hot anions from pairing. So fast a quench leaves more disorder than a real glass has, and the composition may really crystallise or unmix.", "cell": "Number 6 of 6. One cell's values scatter about the glass's.", "atoms_in_the_cell": {"Hf": 12, "O": 66, "Ti": 21}, "structure": {"method": "A learned potential's quench, last relaxed in r²SCAN+rVV10 by our DFT code.", "cubic_cell_side_angstrom": 10.485, "positions_angstrom": {"Hf": [[5.63, 0.74, 2.33], [6.67, 3.57, 8.46], [4.97, 1.06, 9.49], [9.55, 10.06, 5.48], [1.21, 1.74, 10.14], [8.77, 6.1, 8.86], [10.06, 2.98, 6.97], [6.55, 7.92, 3.76], [9.78, 0.79, 2.31], [2.73, 3.32, 4.3], [9.04, 6.75, 5.56], [0.76, 5.02, 1.13]], "O": [[0.46, 10.01, 3.74], [10.39, 8.25, 5.27], [3.19, 1.44, 0.03], [3.35, 3.65, 6.17], [1.41, 4.09, 2.94], [3.95, 10.23, 2.68], [3.95, 10.02, 8.78], [7.57, 2.9, 10.1], [1.09, 4.18, 7.83], [5.74, 10.24, 0.4], [1.23, 6.15, 9.91], [4.96, 7.85, 7.1], [3.23, 5.17, 8.64], [9.69, 2.39, 3.6], [0.37, 0.83, 6.42], [5.48, 6.73, 2.36], [8.54, 0.14, 3.88], [0.16, 6.1, 4.23], [2.35, 7.7, 4.0], [7.46, 7.3, 0.65], [4.15, 1.27, 6.68], [9.97, 2.33, 0.83], [2.11, 1.81, 8.14], [7.74, 1.61, 2.05], [7.79, 6.94, 7.28], [10.01, 1.84, 8.69], [8.97, 4.6, 5.45], [8.2, 0.09, 10.0], [9.41, 5.15, 0.06], [2.77, 7.59, 8.81], [1.33, 1.05, 1.76], [6.72, 9.41, 2.39], [8.38, 7.01, 3.32], [1.95, 3.6, 0.24], [4.68, 7.83, 4.47], [10.44, 6.97, 1.73], [2.57, 6.16, 1.59], [7.2, 4.88, 1.47], [4.63, 3.08, 8.92], [9.55, 7.91, 9.64], [7.84, 8.51, 5.32], [9.49, 4.57, 2.33], [9.28, 9.41, 1.42], [3.81, 2.6, 2.69], [4.69, 7.28, 10.39], [0.53, 10.21, 9.9], [8.74, 9.67, 7.39], [6.55, 8.73, 9.01], [6.07, 1.29, 4.31], [2.44, 1.22, 4.56], [3.78, 5.09, 3.94], [10.23, 6.39, 7.38], [7.14, 3.59, 3.72], [2.42, 6.51, 6.39], [6.16, 10.03, 6.33], [0.85, 3.38, 5.35], [6.72, 5.46, 9.32], [2.58, 9.44, 6.25], [1.51, 8.88, 1.85], [6.48, 1.48, 8.14], [6.78, 6.19, 5.02], [5.42, 2.15, 0.82], [4.47, 4.81, 0.53], [8.61, 4.16, 7.93], [8.4, 1.86, 5.95], [6.16, 3.45, 6.46]], "Ti": [[7.9, 1.9, 4.19], [3.14, 6.18, 10.19], [5.86, 1.3, 6.32], [7.28, 9.23, 0.42], [7.06, 4.47, 5.23], [5.96, 5.91, 0.55], [3.81, 3.03, 0.95], [4.47, 8.36, 8.84], [3.04, 3.44, 7.88], [0.11, 8.58, 0.48], [2.32, 0.72, 6.36], [6.95, 8.63, 7.21], [0.67, 7.87, 3.48], [8.3, 3.21, 1.14], [10.35, 4.24, 4.02], [3.46, 7.88, 5.89], [1.52, 6.05, 7.92], [3.75, 6.57, 3.07], [8.59, 6.2, 1.73], [9.48, 0.08, 8.81], [2.18, 10.41, 2.87]]}}, "density": {"method": "The volume that VASP's r²SCAN+rVV10 gave after the learned potential's quench.", "known_error": "It was 4% from the measured density (root mean square) in 45 oxide glasses and dense films.", "g_per_cm3": 6.06}, "thermal_conductivity": {"method": "Calculated by the harmonic theory of Allen and Feldman, in r²SCAN+rVV10 without spin, by our plane-wave PAW DFT code. That relaxed the cell's atoms again at its volume, to 0.003 eV/Å, and found its force constants by perturbation theory, at 500 eV and Γ. They were interpolated to 4×4×4 wavevectors, with the long-ranged forces of the Born charges. A mode's diffusivity sums its couplings to the others by the heat flux, and we gave that sum's delta function a Gaussian's standard deviation of 1.2 meV, which is four spacings of the lower half of the modes. The modes have Bose–Einstein statistics, and the structure is frozen at every temperature. Anharmonicity, the long free paths of sound waves, any electrons' heat and a film's interfaces are left out.", "known_error": "It usually reads low, and it failed its check on films. For about 55 bulk oxide glasses at room temperature, it gave a median 0.8 of the measured value, and 0.65 to 1.1 for eight in ten. About a quarter of those were measured as diffusivities, which we multiplied by our own heat capacities. For 19 oxide and nitride films the median was 0.8 too, but that range was 0.5 to 1.6, and it predicted the changes between one laboratory's films no better than assuming none. In–Zn and In–Ga–Zn oxides read 0.45 to 0.75, and no oxide of Hf or Zr could be checked. Other temperatures are nearly unchecked, and the cold values can be much lower still, as Si₃N₄'s was at 100 K.", "cautions": ["Some of these results are doubtful; see the notes after them."], "at_300_k_w_per_m_k": 0.973, "along_x_y_and_z_at_300_k_w_per_m_k": [0.964, 0.985, 0.971], "by_temperature_w_per_m_k": {"100 K": 0.434, "150 K": 0.629, "200 K": 0.78, "250 K": 0.892, "300 K": 0.973, "400 K": 1.08, "500 K": 1.14, "600 K": 1.17}, "notes_on_the_results": {"cautions": ["In this cell, some interpolated modes away from Γ are imaginary, and are left out."]}}, "dielectric_response": {"method": "Perturbation theory in r²SCAN+rVV10 by our DFT code, on a shifted 2×2×2 mesh, with the ions' part from the harmonic modes at Γ. One soft mode can dominate that part in a cell.", "known_error": "These weren't themselves checked against measurements. In 356 oxide cells both constants were a median 2% above those of a method in VASP, whose static constant erred by about 25% against measured oxides. That one was 1.6 to 1.8 times too high for five of nine films with much La or Zr, and only 0.4 to 0.6 of the four highest measured constants, those of Nb₂O₅, SrTa₂O₆, LaLuO₃ and a bismuth borate.", "electronic_dielectric_constant": 5.09, "static_dielectric_constant": 26.9, "mean_born_charges_e": {"Hf": 5.51, "O": -2.59, "Ti": 4.99}}, "run_times": ["r²SCAN+rVV10 relaxation, perturbation theory with a field and Allen–Feldman sums in our DFT code (99 atoms): 685 s on 16 vCPUs (AMD EPYC)."]}